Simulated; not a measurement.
{"film": "amorphous TiSi₂O₆", "guest": "Tl", "charge": "+1", "method": "Plane-wave PAW DFT in our DFT code, at Γ, in fixed periodic cells with one added atom of the guest. Many starts were proposed by a learned potential, and r²SCAN found every structure here, with a cutoff of 330 eV, coarse grids and a held total spin. Energies are single points at those structures, with a free spin and the program's search for lower electronic states, in r²SCAN, r²SCAN+rVV10 and PBEsol at 570 eV, and in HSE06 and DD-PBE0 at 510 eV. (The cutoffs are smooth, and the program's warnings quote their upper ends, 10% higher.) Another method may prefer another site, spin or path than r²SCAN's. DD-PBE0 is PBE0 with 1/ε∞ of exact exchange, here 0.37. A full shell with a wide gap was tested for a magnetic state only in r²SCAN. There is no spin–orbit coupling, and no thermal or zero-point term. A cell's highest filled and lowest empty Kohn–Sham levels are given where they lie at the guest, shifted for its images, which can put them outside the gap.", "cells": "The film is modelled by 5 periodic cells, with no surface, which were chosen from 8 for a low energy and a wide gap. They were quenched from the melt, with springs to keep hot anions from pairing: 3 by the learned potential NEP89, under 1 GPa, at a median of about 10 K/ps and 2 by the learned potential PET-MAD-S 1.6 at a median of about 300 K/ps. The learned potential PET-MAD-S 1.6 then annealed each briefly and kept whichever of 210 or more local disturbances lowered it, and r²SCAN+rVV10 relaxed it to zero stress. This record uses 2 of them.", "check_against_measurements": "This film and charge haven't been checked. In the method's main check, which it missed, singly charged ions' barriers in SiO₂ and As₂Se₃ were about a quarter too low. Six looser comparisons were from 56% too low to 31% too high, and four disputed or doubtful measurements were missed by factors of 2 to 9.", "known_errors": "Cells' barriers scatter by a median 21% of their mean. A missed chain leaves a barrier too high, and a missed site too low. Searched twice as hard from another seed, 11 barriers under 2.8 eV moved by a mean of 7% (37% at worst). Higher ones are usually too high: 11 moved by a mean of 12% (39% at worst), mostly downwards. The RPA, at r²SCAN's structures, differed from 113 full shells' barriers by a mean of 4%, and VASP's r²SCAN from 14 barriers by 1%. In cells four times as large, 9 barriers at charge +1 moved by a mean of 1.4%, and 3 other saddles weren't found again. Real films have rarer and deeper traps, and other defects, than a few small cells do.", "film_alone": {"atoms_in_a_cell": {"O": 72, "Si": 24, "Ti": 12}, "density_g_per_cm3": 2.47, "r²SCAN_permittivity_at_Γ_as_a_median_of_three_cells": {"static": 5.7, "optical": 2.7}, "gap_at_Γ_eV": {"r²SCAN": 3.78, "r²SCAN+rVV10": 3.78, "PBEsol": 3.38, "HSE06": 5.08, "DD-PBE0": 7.1}}, "definitions": "A cell's barrier is the highest top on the lowest chain of hops found that takes the guest from its lowest site to a site at least 10 Å away, and counts from the lowest site. The search, in r²SCAN, pulled the guest from the low sites in many directions, ran elastic bands between some of them, converged the saddles that mattered, and relaxed to both sides of each. The other methods were run only at the first site and r²SCAN's one or two highest tops, so they can miss their own highest. It's that atom's own barrier, with no field and no other defect. The charge is the whole cell's, and the barrier has no correction for its images. The film's strain energy is that of its atoms as they stand, with the guest taken away, over the untouched film. Its lasting change compares the last site with the first, each emptied and relaxed. Two of the film's atoms count as bonded up to 0.33 Å over their covalent radii's sum, unless both are Si, Ge, B or P and they share two or more N, O or C neighbours. A bond is listed as broken or made only if their distance also changes by over 0.5 Å, and a metal's contacts with metals, Si or Ge aren't listed.", "this_charge's_mean_energy_over_the_stablest_at_mid-gap_eV": {"r²SCAN": 0.0, "HSE06": 0.0}, "mean_barrier_eV": {"r²SCAN": 1.64, "r²SCAN+rVV10": 1.61, "PBEsol": 1.42, "HSE06": 1.72, "DD-PBE0": 1.72}, "methods_spread_percent_of_r²SCAN's": 18, "methods_agree_on_the_cells'_order": true, "rates": {"about": "log₁₀ of the rate a second of such a move, from each method's mean barrier, with an assumed prefactor of 10¹³ a second, no field, and the film and the charge unchanged. An error of 0.2 eV is 1.5 powers of ten at 400 °C.", "100 °C": {"r²SCAN": -9.1, "r²SCAN+rVV10": -8.7, "PBEsol": -6.2, "HSE06": -10.2, "DD-PBE0": -10.2, "r²SCAN's_slowest_and_fastest_cells": [-11.9, -6.4]}, "400 °C": {"r²SCAN": 0.7, "r²SCAN+rVV10": 0.9, "PBEsol": 2.4, "HSE06": 0.1, "DD-PBE0": 0.1, "r²SCAN's_slowest_and_fastest_cells": [-0.8, 2.3]}}, "by_cell": {"cell 1": {"search": "267 pulls and 10 bands met 37 sites and 17 converged saddles, in 7,491 force calls, of which the last 3,542 gained little or nothing.", "barrier_eV": {"r²SCAN": 1.85, "r²SCAN+rVV10": 1.82, "PBEsol": 1.61, "HSE06": 1.89, "DD-PBE0": 1.9}, "r²SCAN": {"lowest_site": {"film's_bonds_changed": {"made": {"Ti–O": 1}}, "neighbours_Å": "none (the nearest is O at 2.92)", "guest's_Bader_charge_e": 0.87, "cell's_moment_μB": 0, "film's_strain_energy_eV": 0.21, "atoms_within_3.6_Å_of_the_guest_xyz": "O -2.04 1.91 0.87; O -1.41 -2.68 0.25; O -0.77 0.76 2.84; O 1.97 -2.22 0.76; O -0.36 -1.78 2.47; O 2.56 0.12 1.81; O -1.77 -0.09 -2.67; O 0.70 -2.86 -1.43; O 2.16 2.58 1.07"}, "highest_top": {"distance_from_the_lowest_site_Å": 6.7, "film's_bonds_changed_since_then": {"broken": {"Ti–O": 2}, "made": {"Ti–O": 1}}, "neighbours_Å": "O 2.59", "guest's_Bader_charge_e": 0.8, "cell's_moment_μB": 0, "film's_strain_energy_eV": 0.92, "atoms_within_3.6_Å_of_the_guest_xyz": "O -1.59 1.96 -0.56; O 1.48 -2.25 0.33; O 1.92 0.23 1.96; O 2.74 -0.26 -0.33; O -0.64 -2.18 -1.60; O -2.55 -0.37 -1.23; O 0.36 2.67 1.08; Si 2.50 -1.18 1.13; Si -2.23 1.12 -1.79; Si -2.24 -1.96 -1.26; O -1.12 0.99 -2.99; Si -0.96 3.21 0.28; O -0.66 -0.89 3.22; Ti 1.91 2.16 1.89; Ti 0.66 -3.29 -0.91; O -2.46 -2.57 0.23"}, "hops": [{"top_eV": 1.58, "neighbours_at_the_top_Å": "O 2.42, O 2.59, O 2.66, O 2.66", "next_site_eV": 0.69, "neighbours_there_Å": "O 2.66, O 2.69", "guest_moves_Å": 5.1, "film's_largest_move_Å": 0.4, "lesser_sites_passed": 1}, {"top_eV": 1.85, "neighbours_at_the_top_Å": "O 2.59", "next_site_eV": 0.08, "neighbours_there_Å": "none (the nearest is O at 2.77)", "guest_moves_Å": 6.2, "film's_largest_move_Å": 1.4, "lesser_sites_passed": 1}], "film's_bonds_changed_at_the_end": {"broken": {"Si–O": 1, "Ti–O": 2}, "made": {"Ti–O": 1}}, "lasting_change_in_the_film_eV": -0.02}}, "cell 2": {"search": "213 pulls and 8 bands met 22 sites and 7 converged saddles, in 4,521 force calls, of which the last 3,689 gained little or nothing.", "barrier_eV": {"r²SCAN": 1.43, "r²SCAN+rVV10": 1.41, "PBEsol": 1.23, "HSE06": 1.54, "DD-PBE0": 1.55}, "r²SCAN": {"lowest_site": {"film's_bonds_changed": "none", "neighbours_Å": "none (the nearest is O at 2.80)", "guest's_Bader_charge_e": 0.87, "cell's_moment_μB": 0, "film's_strain_energy_eV": 0.26, "atoms_within_3.6_Å_of_the_guest_xyz": "O 0.75 2.69 -0.26; O 0.55 1.25 2.52; O 2.83 0.00 -0.55; O -0.86 -1.02 2.60; Si -0.29 0.23 3.46; O -0.13 -0.91 -3.40; O -0.23 -3.40 1.07"}, "highest_top": {"distance_from_the_lowest_site_Å": 4.3, "film's_bonds_changed_since_then": {"made": {"Ti–O": 1}}, "neighbours_Å": "O 2.38, O 2.60", "guest's_Bader_charge_e": 0.85, "cell's_moment_μB": 0, "highest_filled_level": {"over_the_film's_valence_edge_eV": -0.27, "share_on_the_guest": 0.3}, "film's_strain_energy_eV": 0.89, "atoms_within_3.6_Å_of_the_guest_xyz": "O -1.62 -0.65 1.62; O 1.86 1.67 -0.70; O -0.53 -1.96 -1.93; O 1.32 -0.30 -2.59; Si 2.46 0.53 -1.74; O -0.50 1.43 2.99; O 3.20 -0.65 -0.94; O -2.81 -1.98 -0.66; Si 0.49 -1.57 -3.15; Si -2.16 -1.92 -2.11; Ti -3.15 -1.38 1.01"}, "hops": [{"top_eV": 0.4, "neighbours_at_the_top_Å": "O 2.70", "next_site_eV": 0.24, "neighbours_there_Å": "none (the nearest is O at 2.78)", "guest_moves_Å": 4.5, "film's_largest_move_Å": 0.2}, {"top_eV": 1.43, "neighbours_at_the_top_Å": "O 2.38, O 2.60", "next_site_eV": 0.28, "neighbours_there_Å": "none (the nearest is O at 2.79)", "guest_moves_Å": 4.3, "film's_largest_move_Å": 0.5}, {"top_eV": 0.53, "neighbours_at_the_top_Å": "O 2.52, O 2.66", "next_site_eV": 0.12, "neighbours_there_Å": "none (the nearest is O at 3.02)", "guest_moves_Å": 4.3, "film's_largest_move_Å": 0.6}], "film's_bonds_changed_at_the_end": "none", "lasting_change_in_the_film_eV": 0.0}}}, "run_times": ["further relaxations at one charge, in r²SCAN at the searches' cutoff, in our DFT code, 2 runs (109 atoms): 48 to 50 s each on one H100.", "a stretch of the search for hops, in r²SCAN at the searches' cutoff, in our DFT code, 2 runs (109 atoms): 532 to 820 s each on one H100.", "single points in r²SCAN, with the search for lower states, in our DFT code, 5 runs (108 to 109 atoms): 149 to 699 s each on 8 vCPUs (AMD EPYC 9755).", "single points in r²SCAN, then r²SCAN+rVV10, then PBEsol, with the search for lower states, in our DFT code, 4 runs (109 atoms): 177 to 297 s each on 8 vCPUs (AMD EPYC 9755).", "single points in HSE06, then DD-PBE0, with the search for lower states, in our DFT code, 4 runs (109 atoms): 17 to 24 s each on one H100.", "relaxations of the film with the guest taken out, in r²SCAN at the searches' cutoff, in our DFT code, 2 runs (108 atoms): 146 to 201 s each on 4 vCPUs (AMD EPYC 9755)."]}